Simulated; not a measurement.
{"series": "CH3OH* → CH3* + OH*, on the clean faces of conductors", "what_changes": "the face", "about": "These values are gathered from the members' own records, and the series may have further members that aren't given here. A pair of members is compared in the methods that have both. The methods disagree on it if two put it in opposite orders, each by more than any stated margin, and it's otherwise too close to tell if one is within that margin. Signs are counted likewise. A percentage is null where the mean size is within the margin. Agreement between methods doesn't show that they're right.", "quantities": [{"quantity": "the reaction's energy, in eV", "methods_and_checks": ["Plane-wave PAW DFT. rev-vdW-DF2 made the structures and vibrations, from starts that learned potentials proposed, and r²SCAN+rVV10, optB88-vdW and RPBE are single points on those structures. optB88-vdW is close kin to rev-vdW-DF2, so their agreement shows little, and RPBE has no dispersion, so it binds large fragments too weakly. A star marks what is adsorbed. Each fragment is alone in its cell on a clean face, where a film that grows is crowded and rough. Energies are electronic, with no zero-point energy unless they say so. Against 9 binding energies of H, O and small molecules on Ru, Rh and Ir, derived from measurements, the mean absolute error was 0.33 eV (29% of the mean size) in rev-vdW-DF2, 0.49 (43%) in r²SCAN+rVV10, 0.33 (29%) in optB88-vdW and 0.29 (25%) in RPBE. In rev-vdW-DF2, all of them were too strong. RPBE's error is mostly that of NH₃ and two alkanes, which it binds too weakly or not at all. In rev-vdW-DF2, 7 differences between them of over 0.2 eV (0.61 on average) were 25% off, and 100% had the right sign. So rev-vdW-DF2 missed our pass mark (0.2 eV and 25%, with differences under 50% off and 85% right in sign). Trends between faces are barely tested. No measured case had a halogen, a precursor or a large ligand, or was on Mo or a compound."], "members": [{"member": "Al₃Sc(111)", "rev-vdW-DF2": -1.5, "r²SCAN+rVV10": -1.64, "optB88-vdW": -1.55, "RPBE": -1.18}, {"member": "Al₃Ta(110)", "rev-vdW-DF2": -1.57, "r²SCAN+rVV10": -1.58, "optB88-vdW": -1.67, "RPBE": -1.55}, {"member": "Al₃Ti(110)", "rev-vdW-DF2": -1.24, "r²SCAN+rVV10": -1.28, "optB88-vdW": -1.34, "RPBE": -1.21}, {"member": "C49-TiSi₂(021)", "rev-vdW-DF2": -2.25, "r²SCAN+rVV10": -2.52, "optB88-vdW": -2.24, "RPBE": -1.91}, {"member": "C54-TiSi₂(111)", "r²SCAN+rVV10": -1.37, "optB88-vdW": -1.22, "RPBE": -1.16}, {"member": "C54-TiSi₂(131)", "rev-vdW-DF2": -1.24, "r²SCAN+rVV10": -1.3, "optB88-vdW": -1.28, "RPBE": -1.12}, {"member": "Co(0001)", "rev-vdW-DF2": -0.97, "r²SCAN+rVV10": -1.31, "optB88-vdW": -0.88, "RPBE": -0.54}, {"member": "CoAl(110)", "r²SCAN+rVV10": -1.68, "optB88-vdW": -1.18, "RPBE": -0.79}, {"member": "CoSi(100)", "note": "OH* has a moment, but r²SCAN+rVV10 would make the whole slab a magnet. So that method ran without spin, and its energy includes rev-vdW-DF2's change with spin, of -0.00 eV.", "rev-vdW-DF2": -1.03, "r²SCAN+rVV10": -1.2, "optB88-vdW": -1.02, "RPBE": -0.97}, {"member": "CoSi₂(110)", "rev-vdW-DF2": -1.36, "r²SCAN+rVV10": -1.49, "optB88-vdW": -1.37, "RPBE": -1.16}, {"member": "CoSi₂(111)", "rev-vdW-DF2": -1.2, "r²SCAN+rVV10": -1.4, "optB88-vdW": -1.25, "RPBE": -1.14}, {"member": "CsCl-type RuSi(110)", "rev-vdW-DF2": -0.37, "r²SCAN+rVV10": -0.31, "optB88-vdW": -0.51, "RPBE": -0.37}, {"member": "D0₂₃-ZrAl₃(110)", "rev-vdW-DF2": -1.79, "r²SCAN+rVV10": -1.89, "optB88-vdW": -1.86, "RPBE": -1.74}, {"member": "HfN(100)", "rev-vdW-DF2": -2.03, "r²SCAN+rVV10": -2.45, "optB88-vdW": -2.21, "RPBE": -2.29}, {"member": "HfSi(210)", "rev-vdW-DF2": -0.79, "r²SCAN+rVV10": -0.82, "optB88-vdW": -0.8, "RPBE": -0.6}, {"member": "Ir(100)", "r²SCAN+rVV10": -0.88, "optB88-vdW": -0.61, "RPBE": -0.44}, {"member": "Ir(111)", "rev-vdW-DF2": -0.03, "r²SCAN+rVV10": -0.1, "optB88-vdW": -0.03, "RPBE": 0.11}, {"member": "Ir(211)", "rev-vdW-DF2": -1.19, "r²SCAN+rVV10": -1.38, "optB88-vdW": -1.12, "RPBE": -1.12}, {"member": "IrAl(110)", "rev-vdW-DF2": -0.57, "r²SCAN+rVV10": -0.67, "optB88-vdW": -0.56, "RPBE": -0.31}, {"member": "IrSi(011)", "rev-vdW-DF2": -1.69, "r²SCAN+rVV10": -1.88, "optB88-vdW": -1.74, "RPBE": -1.8}, {"member": "MnP-type RhSi(011)", "rev-vdW-DF2": -1.67, "r²SCAN+rVV10": -1.83, "optB88-vdW": -1.76, "RPBE": -1.8}, {"member": "Mo(110)", "rev-vdW-DF2": -1.97, "r²SCAN+rVV10": -2.18, "optB88-vdW": -1.91, "RPBE": -1.57}, {"member": "Mo(111)", "rev-vdW-DF2": -1.52, "r²SCAN+rVV10": -1.74, "optB88-vdW": -1.53, "RPBE": -1.29}, {"member": "Mo(321)", "rev-vdW-DF2": -2.3, "r²SCAN+rVV10": -2.55, "optB88-vdW": -2.31, "RPBE": -2.26}, {"member": "Mo₃Si(110)", "rev-vdW-DF2": -1.05, "r²SCAN+rVV10": -1.08, "optB88-vdW": -1.08, "RPBE": -1.19}, {"member": "Mo₅Si₃(110)", "rev-vdW-DF2": -1.44, "r²SCAN+rVV10": -1.5, "optB88-vdW": -1.45, "RPBE": -1.35}, {"member": "NbSi₂(10-12)", "rev-vdW-DF2": -1.91, "r²SCAN+rVV10": -2.15, "optB88-vdW": -1.89, "RPBE": -1.7}, {"member": "Ni(111)", "rev-vdW-DF2": -0.69, "r²SCAN+rVV10": -1.07, "optB88-vdW": -0.6, "RPBE": -0.25}, {"member": "NiAl(100)", "rev-vdW-DF2": -2.28, "r²SCAN+rVV10": -2.42, "optB88-vdW": -2.39, "RPBE": -2.23}, {"member": "NiAl(110)", "rev-vdW-DF2": -0.41, "r²SCAN+rVV10": -0.61, "optB88-vdW": -0.39, "RPBE": -0.08}, {"member": "NiSi(010)", "rev-vdW-DF2": -1.74, "r²SCAN+rVV10": -1.99, "optB88-vdW": -1.78, "RPBE": -1.73}, {"member": "NiSi(111)", "rev-vdW-DF2": -2.18, "r²SCAN+rVV10": -2.38, "optB88-vdW": -2.25, "RPBE": -2.26}, {"member": "NiSi₂(111)", "rev-vdW-DF2": -2.08, "r²SCAN+rVV10": -2.33, "optB88-vdW": -2.14, "RPBE": -2.09}, {"member": "Ni₂Al₃(10-11)", "rev-vdW-DF2": -2.25, "r²SCAN+rVV10": -2.39, "optB88-vdW": -2.35, "RPBE": -2.25}, {"member": "Pt(111)", "rev-vdW-DF2": 0.23, "r²SCAN+rVV10": 0.08, "optB88-vdW": 0.25, "RPBE": 0.41}, {"member": "PtSi(011)", "rev-vdW-DF2": -2.4, "r²SCAN+rVV10": -2.68, "optB88-vdW": -2.43, "RPBE": -2.53}, {"member": "Rh(100)", "rev-vdW-DF2": -0.56, "r²SCAN+rVV10": -0.75, "optB88-vdW": -0.52, "RPBE": -0.29}, {"member": "Rh(111)", "rev-vdW-DF2": -0.21, "r²SCAN+rVV10": -0.43, "optB88-vdW": -0.08, "RPBE": 0.23}, {"member": "Rh(211)", "rev-vdW-DF2": -0.9, "r²SCAN+rVV10": -1.05, "optB88-vdW": -0.85, "RPBE": -0.79}, {"member": "RhAl(110)", "rev-vdW-DF2": -0.62, "r²SCAN+rVV10": -0.82, "optB88-vdW": -0.58, "RPBE": -0.28}, {"member": "Ru(0001)", "rev-vdW-DF2": -0.96, "r²SCAN+rVV10": -1.12, "optB88-vdW": -0.83, "RPBE": -0.56}, {"member": "Ru(10-11)", "rev-vdW-DF2": -1.35, "r²SCAN+rVV10": -1.57, "optB88-vdW": -1.2, "RPBE": -0.9}, {"member": "Ru(10-15)", "rev-vdW-DF2": -1.35, "r²SCAN+rVV10": -1.49, "optB88-vdW": -1.31, "RPBE": -1.27}, {"member": "RuAl(100)", "rev-vdW-DF2": -1.67, "r²SCAN+rVV10": -1.55, "optB88-vdW": -1.8, "RPBE": -1.71}, {"member": "RuAl(110)", "rev-vdW-DF2": -1.02, "r²SCAN+rVV10": -1.15, "optB88-vdW": -0.97, "RPBE": -0.62}, {"member": "ScSi(010)", "rev-vdW-DF2": -1.9, "r²SCAN+rVV10": -2.03, "optB88-vdW": -2.0, "RPBE": -1.81}, {"member": "TaSi₂(10-12)", "rev-vdW-DF2": -1.68, "r²SCAN+rVV10": -1.95, "optB88-vdW": -1.65, "RPBE": -1.46}, {"member": "TiN(100)", "rev-vdW-DF2": -0.74, "r²SCAN+rVV10": -1.07, "optB88-vdW": -0.88, "RPBE": -0.9}, {"member": "Ti₅Si₃(0001)", "note": "CH3OH* has no spin in r²SCAN+rVV10, which would make the slab a stronger magnet. Its energy includes rev-vdW-DF2's change with spin less the clean slab's, of -0.01 eV. CH3OH* had the program's warning on its electronic state: unconfirmed state. CH3* has no spin in r²SCAN+rVV10, which would make the slab a stronger magnet. Its energy includes rev-vdW-DF2's change with spin less the clean slab's, of -0.03 eV. CH3* had the program's warning on its electronic state: unconfirmed state. OH* has no spin in r²SCAN+rVV10, which would make the slab a stronger magnet. Its energy includes rev-vdW-DF2's change with spin less the clean slab's, of -0.04 eV. OH* had the program's warning on its electronic state: unconfirmed state.", "rev-vdW-DF2": -3.23, "r²SCAN+rVV10": -3.39, "optB88-vdW": -3.18, "RPBE": -2.67}, {"member": "W(110)", "rev-vdW-DF2": -1.84, "r²SCAN+rVV10": -2.13, "optB88-vdW": -1.73, "RPBE": -1.46}, {"member": "ZrSi₂(021)", "rev-vdW-DF2": -2.25, "r²SCAN+rVV10": -2.51, "optB88-vdW": -2.22, "RPBE": -2.05}, {"member": "hexagonal MoSi₂(10-11)", "rev-vdW-DF2": -1.72, "r²SCAN+rVV10": -1.99, "optB88-vdW": -1.76, "RPBE": -1.62}, {"member": "tetragonal MoSi₂(110)", "rev-vdW-DF2": -0.75, "r²SCAN+rVV10": -0.79, "optB88-vdW": -0.75, "RPBE": -0.52}, {"member": "tetragonal MoSi₂(112)", "rev-vdW-DF2": -2.19, "r²SCAN+rVV10": -2.37, "optB88-vdW": -2.25, "RPBE": -2.29}, {"member": "tetragonal WSi₂(112)", "rev-vdW-DF2": -2.29, "r²SCAN+rVV10": -2.47, "optB88-vdW": -2.35, "RPBE": -2.39}, {"member": "β-Mo₂N(001)", "rev-vdW-DF2": -1.01, "r²SCAN+rVV10": -1.14, "optB88-vdW": -1.01, "RPBE": -0.76}, {"member": "γ-TiAl(110)", "rev-vdW-DF2": -1.14, "r²SCAN+rVV10": -1.14, "optB88-vdW": -1.24, "RPBE": -1.06}, {"member": "δ-Ni₂Si(100)", "rev-vdW-DF2": -0.72, "r²SCAN+rVV10": -0.89, "RPBE": -0.48}, {"member": "ε-TaN(10-11)", "rev-vdW-DF2": -2.12, "r²SCAN+rVV10": -2.34, "optB88-vdW": -2.19, "RPBE": -2.01}, {"member": "η₂-CuAl(001)", "rev-vdW-DF2": -1.64, "r²SCAN+rVV10": -1.59, "optB88-vdW": -1.78, "RPBE": -1.63}, {"member": "θ-CuAl₂(001)", "rev-vdW-DF2": -1.68, "r²SCAN+rVV10": -1.88, "optB88-vdW": -1.78, "RPBE": -1.65}, {"member": "θ-CuAl₂(101)", "rev-vdW-DF2": -1.36, "r²SCAN+rVV10": -1.65, "optB88-vdW": -1.44, "RPBE": -1.32}]}, {"quantity": "the barrier, as the rise from the reactants to the highest of them, the top and the products, in eV"}]}